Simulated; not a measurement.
{"formula": "Pb3O4", "space_group": "P4_2/mbc", "property": "relaxed structure and ground state", "method": {"name": "rev-vdW-DF2", "program": "VASP 6.6.1", "in_general": "The crystal is relaxed with density functional theory in VASP, a plane-wave PAW code, using rev-vdW-DF2, a nonlocal van der Waals functional, with spin. DFT starts from a learned potential's guess (PET-MAD or PET-OMat) where that lies near the starting structure, and from the starting structure too where the guess goes far. A few collinear magnetic orders are tried wherever a moment survives, and the relaxation keeps the starting symmetry unless such an order lowers it. All this is at 0 K, for perfectly ordered crystals, without zero-point energy, spin–orbit coupling or a Hubbard U. VASP gives the energies, forces and stresses, and our own optimiser moves the atoms and the cell, with the stress corrected for the finite cutoff.", "caveats": ["Spin–orbit coupling, which is left out, may narrow or close this gap. In our tests on 186 insulators with lead, pooled over methods from PBE and r²SCAN to hybrids and G₀W₀, it took 0.3 eV off the gap in the median, and up to 1.4."]}, "structure": {"cell": {"a": 8.904, "c": 6.721}, "sites": [["Pb", "4d", 0, 0.5, 0.25], ["Pb", "8h", 0.1434, 0.1626, 0], ["O", "8g", 0.3275, 0.8275, 0.25], ["O", "8h", 0.0933, 0.6372, 0]], "relaxed_in": "rev-vdW-DF2", "starting_structure": "a measured one from the Crystallography Open Database", "before_relaxation": {"space_group": "P4_2/mbc", "cell": {"a": 8.811, "c": 6.563}, "sites": [["Pb", "4d", 0, 0.5, 0.25], ["Pb", "8h", 0.14, 0.163, 0], ["O", "8g", 0.329, 0.829, 0.25], ["O", "8h", 0.096, 0.637, 0]]}}, "values": {"volume_Å3_per_atom": 19.03, "density_g_per_cm3": 8.55, "formation_energy_eV_per_atom": -1.112, "band_gap_eV": 1.14, "least_direct_gap_eV": 1.21, "magnetic_order": "none"}, "measured": ["Measured at 293 K: a = 8.811 Å and c = 6.563 Å (Gavarri and Weigel, Journal of Solid State Chemistry, 1975; COD 9012124). The relaxed volume is 4.6% larger. In the measured cell, the relaxed fractional coordinates put every atom within 0.03 Å of its measured place."], "notes_on_the_results": {"notes": ["Relaxed Pb₃O₄: space group P4_2/mbc, 28 atoms in the primitive cell, 19.03 Å³ per atom, 8.55 g/cm³", "Neighbours: Pb1 has 6 O (2 at 2.17 and 4 at 2.24 Å) [PbO₆ octahedron, angles 83 to 99°]. Pb2 has 4 O (2 at 2.25, 1 at 2.35 and 1 at 2.76 Å) [PbO₄, all to one side, with angles of 70, 87, 97 and 145°]. O1 has 3 Pb (1 at 2.17 and 2 at 2.25 Å). O2 has 4 Pb (2 at 2.24, 1 at 2.35 and 1 at 2.76 Å). The shortest Pb–Pb distance is 3.36 Å.", "Formation energy: −1.112 eV per atom, from fcc Pb (space group Fm-3m) and O₂ molecules.", "Magnetism: no moments survive from a start with parallel spins.", "Band gap (rev-vdW-DF2): 1.14 eV, indirect, from M to Γ. The least direct gap is 1.21 eV, at Γ. Spin–orbit coupling, which is left out, may narrow or close this gap. In our tests on 186 insulators with lead, pooled over methods from PBE and r²SCAN to hybrids and G₀W₀, it took 0.3 eV off the gap in the median, and up to 1.4."]}, "run_times": {"this_calculation": ["VASP, rev-vdW-DF2 single point, 2 runs (28 atoms): 2.4 min (54 k-points) and 2.4 min (8 k-points, spin-polarised, light settings) on 32 vCPUs (AMD EPYC).", "The learned potential PET-OMat, finite-difference Hessian to precondition DFT's relaxation (28 atoms): 11 s on 4 vCPUs (AMD EPYC).", "VASP, rev-vdW-DF2 relaxation (28 atoms, 8 k-points, 4 steps): 5.6 min on 32 vCPUs (AMD EPYC).", "VASP, rev-vdW-DF2 single point with band energies (28 atoms, 16 k-points, bands at 34 k-points): 3.8 min on 32 vCPUs (AMD EPYC).", "Together these used 7.5 vCPU-hours."]}}